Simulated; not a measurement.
{"formula": "TiSnS3", "space_group": "Pnma", "property": "effective masses", "method": {"name": "r²SCAN+rVV10 without spin–orbit coupling or phonons, as the bare bands' conductivity masses, averaged over each edge's carriers at 300 K", "program": "The DFT code and BoltzTraP2 26.3.1"}, "notes": ["A carrier's mass is the harmonic mean over directions.", "The distance to the next band is the least at one k-point, among the states within 0.1 eV of the edge.", "Coordinates of k are in the reciprocal axes of the conventional cell."], "caution": "Some of these results are doubtful; see the notes after them.", "structure": {"cell": {"a": 8.971, "b": 3.563, "c": 13.435}, "sites": [["Ti", "4c", 0.1566, 0.25, 0.0477], ["Sn", "4c", 0.0454, 0.25, 0.6714], ["S", "4c", 0.0139, 0.25, 0.8946], ["S", "4c", 0.1795, 0.25, 0.4915], ["S", "4c", 0.2581, 0.25, 0.2146]], "relaxed_in": "r²SCAN+rVV10", "starting_structure": "a calculated one from the Alexandria database"}, "values": {"electron_mass_mₑ": 1.1, "electron_masses_by_direction_mₑ": {"along b": 0.44, "along a": 3.0, "along c": 9.0}, "electron_density_of_states_mass_mₑ": 2.6, "effective_density_of_conduction_states_at_300_K_per_cm3": 1.1e+20, "conduction_bottom_at": "zone-boundary point k = (0.5, 0, 0)", "distance_to_the_next_conduction_band_eV": 0.0, "hole_mass_mₑ": 0.6, "hole_masses_by_direction_mₑ": {"along a": 0.41, "along b": 0.65, "along c": 1.0}, "hole_density_of_states_mass_mₑ": 0.97, "effective_density_of_valence_states_at_300_K_per_cm3": 2.4e+19, "valence_top_at": "near k = (0.22, 0, 0)", "distance_to_the_next_valence_band_eV": 0.21}, "ground_state": {"method": "r²SCAN+rVV10", "program": "dft", "energy_above_hull_meV_per_atom": 0, "magnetic_order": "none"}, "notes_on_the_results": {"notes": ["Two bands meet at the conduction bottom.", "The gap of these bands, 0.38 eV, is well under HSE06's with spin–orbit coupling, 0.82, so their edges may be other states than the real ones, or have other shapes.", "The remaining notes are on the crystal's structure and ground state.", "In r²SCAN+rVV10, a gap as narrow as this crystal's is often half the real one, or less."], "on_the_method": {"known_error": "These bands' gap is far from HSE06's, which our tests don't cover, and a light band's mass can then be off by a factor of two or more."}}, "run_times": {"this_property": ["r²SCAN+rVV10 single point with band energies, 6 runs (20 atoms, 60 k-points): from 7 s (bands at 36 k-points) to 40 s (bands at 320 k-points) on 16 vCPUs (AMD EPYC), summing to 2.4 min.", "r²SCAN+rVV10 single point with band energies (20 atoms, 60 k-points, bands at 1 k-point): 15 s on 4 vCPUs (AMD EPYC).", "BoltzTraP2, band interpolation and Boltzmann transport (20 atoms, 7 bands, 532 irreducible k-points): 16 s on 4 vCPUs (AMD EPYC).", "Together these used 41 vCPU-minutes."]}}